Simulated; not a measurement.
{"formula": "C16H14CuN8", "space_group": "P2_1/c", "property": "magnetic ground state among collinear orders", "method": {"name": "r²SCAN+rVV10", "program": "dft", "known_error": "On insulators without a U in our tests, it told rightly whether a magnet has a net moment or is an antiferromagnet in 124 of 135, missed measured ordered moments by 0.4 μB on average, and gave an order to 9 of 22 that really have none. Its competing phases and elements may have used any of our builds. Put on one zero, their energies agreed within 0.13 meV per atom in nine of ten, but about one magnetic run in fifty ended in another state."}, "notes": ["The moments are spins alone, and a site's is that within a sphere whose radius is about 0.4 of its atom's shortest bond.", "A label such as N1 counts that element's sites, in the structure's order.", "This is the lowest state found from 14 collinear starts.", "Without a U, the gap in r²SCAN+rVV10 of a compound with moments on an open d shell can be several times too narrow."], "caution": "Some of these results are doubtful; see the notes after them.", "structure": {"cell": {"a": 5.28, "b": 8.439, "c": 15.805, "beta": 94.48}, "sites": [["Cu", "2a", 0, 0, 0], ["C", "4e", 0.0097, 0.1063, 0.1838], ["C", "4e", 0.0855, 0.6138, 0.2369], ["C", "4e", 0.208, 0.5903, 0.9277], ["C", "4e", 0.2968, 0.5235, 0.2212], ["C", "4e", 0.3084, 0.0692, 0.8641], ["C", "4e", 0.4098, 0.0701, 0.7856], ["C", "4e", 0.4084, 0.1584, 0.9373], ["C", "4e", 0.3943, 0.7001, 0.9713], ["N", "4e", 0.0998, 0.5168, 0.3786], ["N", "4e", 0.2805, 0.1512, 0.0071], ["N", "4e", 0.4072, 0.2425, 0.0667], ["N", "4e", 0.3837, 0.7493, 0.5524], ["H", "4e", -0.0052, 0.6884, 0.1877], ["H", "4e", 0.0137, 0.6309, 0.9328], ["H", "4e", 0.1755, 0.1731, 0.1682], ["H", "4e", 0.2415, 0.5821, 0.8607], ["H", "4e", 0.2233, 0.4717, 0.9554], ["H", "4e", 0.3698, 0.5277, 0.1591], ["H", "4e", 0.4259, 0.6433, 0.7233]], "relaxed_in": "r²SCAN+rVV10", "starting_structure": "a measured one from the Crystallography Open Database"}, "values": {"magnetic_order": "ferromagnetic", "kind_of_order_is_decided_in_this_method": false, "net_moment_μB_per_formula_unit": 1.0, "magnetisation_T": 0.033, "site_moments_μB": {"Cu": 0.63, "N1": 0.06, "N2": 0.05}}, "ground_state": {"method": "r²SCAN+rVV10", "program": "dft", "energy_above_hull_meV_per_atom": 197}, "notes_on_the_results": {"notes": ["The lowest orders that were compared lie within 1 meV per magnetic atom of each other, so in this method the crystal would order only below about 10 K, if at all, unless other pairs of spins couple more strongly.", "Its volume ends 7% smaller and its cell's b ends 7% shorter than in the measured structure from which it began. The calculation leaves out thermal and zero-point expansion.", "The magnetic order is undecided, since the lowest states are too close to rank with confidence. One of them has opposed spins and no net moment, and the values are for another."]}}